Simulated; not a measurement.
{"formula": "SrRuSb2", "space_group": "P4/nmm", "property": "electric field gradients and quadrupole couplings", "method": {"name": "r²SCAN+rVV10", "program": "dft", "known_error": "In our tests on 74 crystals, 83 quadrupole couplings of various elements lay typically 10% from the measured ones, and within 25% four times in five, though small ones can be far off."}, "notes": ["The gradients are for atoms at rest. Vzz is the tensor's principal value of largest size. A coupling is the size of eQVzz/h, for the isotope's tabulated quadrupole moment Q (Stone, IAEA, INDC(NDS)-0833, 2021). A site's number counts its element's sites in the structure's order.", "Spin–orbit coupling is left out, which can move the gradients at and beside Sb. In our tests it moved some heavy elements' by next to nothing, and Bi's in Bi₂Se₃ by over half."], "caution": "Some of these results are doubtful; see the notes after them.", "structure": {"origin_choice": 2, "cell": {"a": 4.387, "c": 10.895}, "sites": [["Sr", "2c", 0.25, 0.25, 0.253], ["Ru", "2a", 0.75, 0.25, 0], ["Sb", "2b", 0.75, 0.25, 0.5], ["Sb", "2c", 0.25, 0.25, 0.8734]], "relaxed_in": "r²SCAN+rVV10", "starting_structure": "a calculated one from the Alexandria database"}, "values": {"sites": {"Sr": {"Vzz_1e21_V_per_m2": -3.71, "asymmetry": 0.0, "isotope": "87Sr", "quadrupole_coupling_size_MHz": 27.4, "highest_NQR_line_MHz": 4.56}, "Ru": {"Vzz_1e21_V_per_m2": 2.75, "asymmetry": 0.0, "isotope": "101Ru", "quadrupole_coupling_size_MHz": 30.6, "highest_NQR_line_MHz": 9.18}, "Sb1": {"Vzz_1e21_V_per_m2": -43.6, "asymmetry": 0.0, "Vzz_axis": "along c", "isotope": "121Sb", "quadrupole_coupling_size_MHz": 572, "highest_NQR_line_MHz": 172}, "Sb2": {"Vzz_1e21_V_per_m2": -3.63, "asymmetry": 0.0, "Vzz_axis": "along c", "isotope": "121Sb", "quadrupole_coupling_size_MHz": 47.6, "highest_NQR_line_MHz": 14.3}}}, "ground_state": {"method": "r²SCAN+rVV10", "program": "dft", "energy_above_hull_meV_per_atom": 79, "magnetic_order": "none"}, "notes_on_the_results": {"notes": ["By Löwdin's projections, Sb1's p orbital along the axis of Vzz holds 1.45 electrons, and the two across it 0.97 each on average; Sb2's p orbital along the axis of Vzz holds 1.17 electrons, and the two across it 1.12 each on average. These counts move charge from anions to cations, so they compare only between sites with like neighbours, and to about 0.03 electron. In our tests such counts followed large changes of a gradient, but not always those of about 10%.", "At Sr and Ru, a coarser mesh of k-points may change the gradient by up to a quarter, or by 0.04 × 10²¹ V/m² where it is small."]}, "run_times": {"this_property": ["r²SCAN+rVV10 single point with electric field gradients, 2 runs (8 atoms): 11 s (968 k-points) and 14 s (1,960 k-points) on 16 vCPUs (AMD EPYC).", "r²SCAN+rVV10 single point (8 atoms, 432 k-points): 26 s on 4 vCPUs (AMD EPYC).", "Together these used 8.4 vCPU-minutes."]}}